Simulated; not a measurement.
{"defect": "La in place of Hf", "place": "8.7 Å from the electrode's outer plane at interface 1 and 3.5 Å from the boundary between the oxides, in the amorphous HfO₂", "stack": "amorphous HfO₂ and amorphous SiO₂ between TiN(001) electrodes with 1.7 more O per nm²", "series": ["La in place of the oxide's cation, in a stack of amorphous HfO₂ and amorphous SiO₂ between TiN(001) electrodes with 1.7 more O per nm², by its depth"], "model": "The clean cell has 311 atoms and an area of 116 Å², with sides of 10.8 and 10.8 Å. It repeats the electrode and the oxide with no vacuum, so it's a shorted capacitor with two interfaces, whose outer planes of metal are 23.0 Å apart. The amorphous HfO₂ lies at interface 1 and reaches 12.2 Å from it, and the amorphous SiO₂ at interface 2. The electrode is 5 atomic planes of rock-salt TiN(001). It has r²SCAN's lattice. The oxide has 2 O atoms beyond its formula for each interface. So thin a glass lies partly in layers along the electrodes. The clean stack has fields of its own, which a charged defect feels: its bands fall towards the boundary between the oxides from both sides, by about 1.2 eV through the SiO₂. The learned potential PET-MAD melted the oxide and cooled it over 19 ps to its bulk's density, with springs that kept the electrode whole, the silica fully bonded and the layers from mixing. r²SCAN took the lowest of 3 such stacks, tried 56 local disturbances on it (none of the last round lowered it by over 0.06 eV), and relaxed its atoms and period. It is one model, and a real interface has many structures. A barrier comes from a straight line through the oxide's inner potentials, extended towards the metal, though in a glass they can bend. ", "method": "Plane-wave PAW DFT, with waves that fade out about a cutoff of 510 eV and end at 561, a shifted 2×2×1 k-mesh and 0.2 eV of Gaussian smearing, extrapolated to none. The meta-GGA r²SCAN and the screened hybrid HSE06 each relaxed all the atoms, and the meta-GGA LAK is a single point on r²SCAN's structures. Each functional's last run had a search for lower electronic states, and a free spin unless a note says otherwise. A hybrid gives the oxide the widest gap of these, and is the least suited to the metal. The learned potential PET-MAD relaxed 14 starts at this site. r²SCAN relaxed 4 of the resulting forms, and then the lowest with its ions moved as for a higher and a lower charge. HSE06 began from r²SCAN's lowest, from any near rival of another charge, and with those moves if a level lay near the Fermi level. Before r²SCAN's lowest form was chosen, another learned potential relaxed 64 distortions of the best so far, which gave no new form to try. The lattice is the clean stack's. Every formation energy includes r²SCAN's step to a 4×4×1 mesh, which is +0.00 eV. The oxide's band edges are its bulk's in the same functional, lined up by the potential at its inner atoms. A glass's lie in the tails of its bands. The cell is neutral, so any charge on the defect comes from the electrodes, whose Fermi level sets it. Every value is for this cell's 8.6 × 10¹³ defects per cm², with no correction to a lone defect. Inside the oxide that density favours smaller charges, lowers a positive defect's levels and raises a negative one's. No value has vibrations or temperature.", "known_errors": "Against 10 measured barriers for electrons, in stacks with stoichiometric interfaces, HSE06 was 1.34 eV off on average (42% of their size), mostly too low. That failed our check, as it did no better between like cases than predicting no change. Against 8 measured barriers for electrons, in stacks with oxidised interfaces, HSE06 was 0.80 eV off on average (25% of their size), mostly too low. That failed our check, as it did no better between like cases than predicting no change. A defect's shift of the barrier had the measured sign in 9 of 9 cases in HSE06, as a median over sites, though 7 of those medians were under 0.1 eV. No formation energy or size of a shift was checked. Where this model's barriers differ from a real gate's, a defect inside the oxide can take another charge there, and its energy differs by about its charge times that. In r²SCAN, doubling the cell's area (at one k-point) lowered the formation energies of charged defects inside the oxide by 0.07 to 0.21 eV in HfO₂ (four cases, averaging 3.5% of their mean size) and by 0.4 to 0.5 eV in SiO₂ (three, 23%). It moved two in amorphous Al₂O₃ by −0.1 and +0.7 eV, the second of which had rebuilt the small cell's glass, and two at an interface by up to 0.06 eV. A harder search, from other random starts, agreed within 0.02 eV in 22 of 23 sampled cases, and lowered one O vacancy in a glass by 1.4 eV (23%). Both used only PET-MAD. Further starts from another learned potential lowered 5 of 50 cases by over 0.1 eV, by a median of 0.4 eV (19%) and up to 4.8, and the method says whether this case had those. No search annealed, so a lower form can still be missed, above all in a glass.", "notes": ["In HSE06 the bonding also changed over 5 Å from the defect (Hf136–O194 and Hf136–O142), which is particular to this model, and the bands' shifts include that dipole.", "By a continuum model that is good to about a factor of two, with a charge of −1 its periodic copies raise the formation energy by roughly 0.1 eV, against a lone defect's between the same electrodes.", "So the bands' shifts may include about that much of the stack's own rearrangement."], "conventions": "A formation energy exchanges atoms with double hcp La and hcp Hf. A solid element has its r²SCAN structure and no spin, and a hybrid's energy for a metal is a doubtful zero. Edges and peaks count from the Fermi level, and the near atoms' places from the defect, with z rising through the oxide from interface 1 to 2. The barrier runs from the Fermi level to the oxide's conduction edge, and HSE06's is for its own relaxed stack. The bands' shift fades towards a far electrode because the two are shorted. A peak is one in the density of Kohn–Sham states on the oxide's atoms near the defect, between −5 and +2.8 eV, and isn't a charge transition level. An orbital of both spins that lay wholly on those atoms would count as two states. The defect's charge state counts from the clean site, and is inferred from the count of electrons, the spin and the electrode's gain of Bader electrons, where those agree. Other charge states are given if they were found within 0.7 eV in r²SCAN, or 0.35 in HSE06. The electrode's gain is a tenth to four fifths of the charge, since the oxide's polarisation offsets part of it, and its outer layer can take part.", "the_site_in_the_clean_stack_in_r²SCAN": [{"atom": "Hf220", "bonds_angstrom": ["O 2.05", "O 2.12", "O 2.14", "O 2.15", "O 2.16", "O 2.16", "O 2.32"], "bader_charge": 2.69}], "formation_energy_eV": {"HSE06": -0.25, "LAK": -0.42, "r²SCAN": -0.25}, "inferred_charge_state": {"HSE06": "−1", "LAK": "−1", "r²SCAN": "−1"}, "agreement_of_the_functionals": {"formation_energy": "the same sign in all, with a spread of 0.17 eV, or 55% of its mean size"}, "relaxed_structure": {"HSE06": {"bonds_angstrom": {"La312": {"O157": 2.29, "O211": 2.31, "O189": 2.33, "O207": 2.39, "O209": 2.4, "O150": 2.5, "O184": 2.78, "O134": 2.9, "O247": 2.95}}, "new_bonds_between_host_atoms_angstrom": {"Hf136–O194": 2.33, "O154–Hf218": 2.52, "Hf182–O288": 2.47}, "broken_bonds_angstrom": {"Hf136–O142": 2.97, "O144–Hf182": 3.16, "O146–Hf182": 2.91}, "largest_move_of_a_host_atom_angstrom": {"within 5 Å": 0.48, "beyond": 0.39}, "near_atoms_angstrom": {"La312": [0.0, 0.0, 0.0], "O157": [2.03, -0.74, 0.76], "O211": [0.29, -2.04, -1.05], "O189": [-2.13, 0.74, 0.58], "O207": [0.88, 1.92, 1.11], "O209": [-1.36, -0.13, -1.98], "O150": [-0.66, -1.03, 2.18], "O184": [0.67, 1.94, -1.88], "O134": [1.79, -0.53, -2.22], "O247": [-1.77, -2.33, 0.34], "Hf163": [2.29, -2.27, -0.6], "Hf226": [2.88, 0.94, 1.46], "Hf218": [-3.1, -1.07, -0.83], "Hf229": [-2.46, -0.13, 2.32], "Hf182": [0.32, 3.36, -0.49], "Hf235": [0.07, -1.54, -3.05], "O144": [2.99, 1.66, -0.48]}}, "r²SCAN": {"bonds_angstrom": {"La312": {"O157": 2.31, "O211": 2.32, "O189": 2.33, "O207": 2.39, "O209": 2.42, "O150": 2.51, "O184": 2.77, "O134": 2.87, "O247": 2.99}}, "new_bonds_between_host_atoms_angstrom": {"O154–Hf218": 2.49, "Hf182–O288": 2.47}, "broken_bonds_angstrom": {"O144–Hf182": 3.16, "O146–Hf182": 2.93}, "largest_move_of_a_host_atom_angstrom": {"within 5 Å": 0.49, "beyond": 0.36}}}, "electrons": {"HSE06": {"oxide_edges_nearest_the_defect_in_the_clean_stack_eV": {"valence": -4.36}, "those_edges_as_the_layer_of_defects_shifts_them_eV": {"valence": -4.04, "conduction": 1.51}, "peaks_that_it_adds_in_that_gap": "none found", "bader_electrons_gained_by_the_electrode": -0.43, "bader_charges": {"La312": 2.16, "O157": -1.35, "O211": -1.36, "O189": -1.37, "O207": -1.42, "O209": -1.4, "O150": -1.3}, "their_changes_from_the_clean_stack": {"O157": -0.01, "O211": 0.01, "O189": 0.03, "O207": -0.01, "O209": 0.0, "O150": -0.03}, "spin_on_the_near_atoms_muB": 0.0, "shift_of_the_oxide's_bands_eV_by_distance_from_that_interface": {"5 Å": 0.26, "8 Å": 0.3, "12 Å": 0.31, "15 Å": 0.25, "19 Å": 0.09}}, "LAK": {"oxide_edges_nearest_the_defect_in_the_clean_stack_eV": {"valence": -3.72}, "those_edges_as_the_layer_of_defects_shifts_them_eV": {"valence": -3.37, "conduction": 1.21}, "peaks_that_it_adds_in_that_gap": "none found", "bader_electrons_gained_by_the_electrode": -0.43, "bader_charges": {"La312": 2.14, "O157": -1.35, "O211": -1.36, "O189": -1.37, "O207": -1.42, "O209": -1.4, "O150": -1.3}, "their_changes_from_the_clean_stack": {"O157": -0.01, "O211": 0.02, "O189": 0.03, "O207": -0.01, "O209": 0.0, "O150": -0.02}, "spin_on_the_near_atoms_muB": 0.0, "shift_of_the_oxide's_bands_eV_by_distance_from_that_interface": {"5 Å": 0.27, "8 Å": 0.33, "12 Å": 0.4, "15 Å": 0.3, "19 Å": 0.11}}, "r²SCAN": {"oxide_edges_nearest_the_defect_in_the_clean_stack_eV": {"valence": -3.58}, "those_edges_as_the_layer_of_defects_shifts_them_eV": {"valence": -3.24, "conduction": 1.2}, "peaks_that_it_adds_in_that_gap": "none found", "bader_electrons_gained_by_the_electrode": -0.42, "bader_charges": {"La312": 2.11, "O157": -1.33, "O211": -1.34, "O189": -1.34, "O207": -1.4, "O209": -1.38, "O150": -1.28}, "their_changes_from_the_clean_stack": {"O157": -0.01, "O211": 0.02, "O189": 0.03, "O207": -0.01, "O209": 0.0, "O150": -0.02}, "spin_on_the_near_atoms_muB": 0.0, "shift_of_the_oxide's_bands_eV_by_distance_from_that_interface": {"5 Å": 0.26, "8 Å": 0.32, "12 Å": 0.39, "15 Å": 0.29, "19 Å": 0.11}}}, "run_times": ["search of the defect's forms with the learned potential PET-MAD (311 atoms): 379 s on 16 vCPUs (AMD EPYC).", "relaxation with r²SCAN, 2 runs (311 atoms): 142 to 1,046 s each on 16 vCPUs (AMD EPYC, AMD EPYC 9755).", "single point with r²SCAN, 4 runs (311 atoms): 403 to 1,932 s each on 32 vCPUs (AMD EPYC, AMD EPYC 9755).", "relaxation with r²SCAN, 6 runs (311 atoms): 517 to 2,471 s each on 32 vCPUs (AMD EPYC, AMD EPYC 9755, Intel Xeon).", "relaxations with a learned potential, and not DFT (311 atoms): 13 s on one shared H100.", "single point with HSE06, 2 runs (311 atoms): 291 to 339 s each on one H100.", "relaxation with HSE06, 2 runs (311 atoms): 56 to 60 s each on one H100.", "single point with HSE06 (311 atoms): 262 s on one H200.", "relaxation with HSE06 (311 atoms): 2,777 s on 60 vCPUs (AMD EPYC).", "single point with LAK, 2 runs (311 atoms): 738 to 2,328 s each on 32 vCPUs (AMD EPYC, Intel Xeon)."]}